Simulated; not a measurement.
{"material": "amorphous SiO₂/largely crystalline HfO₂ with an oxide layer of 75% W and 25% Nb", "family": "dipole layers between amorphous silica and largely crystalline hafnia", "design": {"dopant": "W", "codopant": "Nb", "share": 25}, "added_cations_1e14_per_cm2": {"Nb": 1.81, "W": 5.44}, "method": "Learned potentials made this structure. NEP89 quenched the two films, and PET-MAD relaxed them, and then, with every mass set to 25 u, melted the middle of the stack at 5000 K, held it at 3200 K for 4.5 ps, cooled it to 1400 K in 9 ps and then to 100 K, and relaxed it. r²SCAN at 500 eV (PAW, Γ point, dipole correction) then relaxed it for up to 12 steps, towards 0.12 eV/Å. Atoms tagged 0 stayed where the potentials put them, and those tagged 2 moved as one body. The undoped stacks' and crystalline oxides' values were calculated beforehand in the DFT code, with the same PAW files. A threshold shift is the vacuum step of a blank, which is the same stack with a layer of HfO₂, less this stack's.", "check_against_measurements": "This method missed its check: for six elements, differences between mean shifts were 0.32 V off, where 0.25 was allowed and predicting no change gives 0.44. That supports a large change's direction, and not its size. The other quantities are unchecked. No measured shift was compared for Nb. No measured shift was compared for W.", "limits": "There is no silicon channel, gate metal or fixed charge, and the layer was put at the interface by hand. The potentials have no explicit long-range electrostatics. PET-MAD's energies favour large dipoles more than r²SCAN's do, so it probably exaggerates differences between layers. The slab's free faces can set its gap. The melt's height is fixed by an assumed volume for each oxide, which the added thickness mostly repeats.", "note": "This is one small glass. Its step scatters from glass to glass by 0.6 to 1.2 V, depending on the layer, so only the mean of many is a prediction. A state's shares are as the DFT code divides it among the atoms, and another division would give other shares.", "zero_of_the_shifts": "The blank only adds HfO₂ to HfO₂, which should shift nothing, yet its vacuum step lies 0.26 ± 0.05 V from that of the stack with no layer, for an unknown cause. So the zero of these shifts is unsure by about that much, and those from the blank were mostly more negative than the measured ones. This layer's mean shift is negative from the blank and positive from the stack with no layer, so the calculation doesn't show which way it moves a threshold.", "threshold_shift_of_all_cells_V": {"mean": -0.154, "standard_error": 0.077, "cells": 127, "mean_from_the_stack_with_no_layer": 0.11}, "r2SCAN": {"vacuum_step_hafnia_less_silica_eV": -0.021, "slab_gap_eV": 2.293, "highest_filled_state_shares": {"O": 0.95, "Si": 0.0, "Hf": 0.05, "W": 0.0, "Nb": 0.0}, "lowest_empty_state_shares": {"O": 0.37, "Si": 0.01, "Hf": 0.01, "W": 0.49, "Nb": 0.13}, "threshold_shift_V": -0.947, "largest_force_left_eV_per_angstrom": 0.112, "dopants": {"Nb": {"effective_coordination_number": 4.49, "oxygen_bond_angstrom": 1.898, "share_of_its_oxygens_on_Si": 0.1, "share_of_its_oxygens_on_Hf": 0.5}, "W": {"effective_coordination_number": 4.36, "oxygen_bond_angstrom": 1.825, "share_of_its_oxygens_on_Si": 0.15, "share_of_its_oxygens_on_Hf": 0.52}}, "Si_O_Si_bridges": 45, "oxygens_on_one_Si": 6, "O_O_bonds": 0}, "structure_from_the_learned_potentials": {"cell_angstrom": [10.5, 10.5, 31.0], "elements": "O O O Si O O Si O O Si Si Si O O Si Si O Si O Si O Si Si Si O O Si O Si O O O Si Si O O Si O O Si O O Si O O O O O O O O O O Si O Si Si O O Si O O O O O O O O Si O O O O Hf Hf O O O O O O O O Hf Hf O O Hf O O O Hf O O O O Hf Hf O O O O Hf O Hf O O O Hf O Hf Hf O O O O O Hf Hf Hf O O O Hf Hf O O Hf O Hf O O O Hf O Hf O O O O Hf O Hf O O O W Nb O O O O O O O O O W O Nb O O O O O O O W O W O O W W O", "tags": "0110111100111100010000100000110111010111101111010000110011100111100010102121122122212112121111111122221112222122121112211221221112222211211222111111111111111111111111111111111", "positions_angstrom": [[9.99, 1.163, 5.584], [7.104, 0.8, 11.541], [2.595, 10.276, 11.914], [6.334, 0.602, 7.374], [10.28, 7.983, 9.479], [7.642, 5.371, 12.815], [8.386, 4.162, 12.054], [0.398, 9.296, 11.473], [8.33, 4.993, 8.076], [7.31, 4.896, 9.341], [0.028, 1.759, 9.504], [4.16, 8.62, 9.935], [8.339, 9.308, 10.528], [1.476, 5.212, 10.677], [10.016, 8.405, 7.965], [2.273, 7.023, 7.194], [2.165, 5.665, 6.296], [8.103, 6.928, 12.928], [5.89, 4.426, 8.66], [10.462, 2.546, 6.373], [2.137, 4.033, 8.365], [7.879, 7.685, 6.151], [4.985, 5.914, 10.91], [8.198, 4.75, 6.46], [9.816, 9.944, 7.464], [5.176, 10.099, 6.822], [4.969, 8.501, 7.044], [7.59, 0.715, 6.355], [7.768, 1.236, 12.984], [6.51, 6.033, 10.277], [8.616, 7.689, 7.588], [0.683, 5.662, 15.036], [0.804, 4.084, 11.6], [9.653, 8.468, 10.875], [2.608, 6.528, 8.719], [8.012, 3.99, 10.474], [9.007, 10.452, 6.139], [9.665, 4.721, 17.037], [4.672, 1.316, 16.037], [7.8, 0.27, 10.152], [2.67, 10.135, 15.852], [3.49, 7.952, 6.599], [5.358, 7.266, 13.315], [9.216, 7.261, 11.819], [9.032, 1.28, 9.872], [4.26, 8.452, 13.216], [8.546, 9.016, 5.387], [9.916, 4.614, 12.173], [6.987, 0.029, 8.739], [0.841, 7.789, 7.243], [8.214, 6.169, 5.617], [1.482, 3.083, 6.012], [4.139, 7.271, 10.773], [4.075, 9.838, 12.378], [6.249, 7.796, 6.306], [5.566, 3.624, 7.261], [2.578, 5.124, 9.509], [6.774, 7.84, 12.743], [1.102, 0.567, 9.677], [2.477, 4.132, 6.78], [10.492, 2.224, 7.956], [8.161, 2.792, 12.815], [4.864, 9.712, 10.948], [2.629, 9.081, 9.652], [2.792, 2.778, 15.067], [5.664, 2.043, 7.574], [4.088, 3.887, 6.633], [4.992, 8.235, 8.633], [1.657, 9.924, 10.659], [6.736, 4.058, 6.213], [0.522, 2.82, 10.634], [9.41, 3.754, 6.03], [3.467, 0.391, 23.599], [3.735, 0.461, 21.469], [2.054, 5.647, 24.084], [2.301, 2.032, 22.024], [2.072, 7.829, 20.052], [8.675, 2.149, 25.564], [8.677, 9.145, 25.565], [2.196, 5.714, 21.947], [0.939, 0.398, 23.799], [6.19, 3.899, 23.799], [0.618, 9.148, 25.611], [0.424, 3.765, 18.453], [9.971, 0.397, 25.191], [0.261, 9.411, 18.529], [3.049, 9.133, 21.976], [2.056, 9.147, 24.084], [5.755, 4.821, 17.715], [8.676, 5.649, 25.566], [10.341, 10.399, 21.044], [8.453, 3.802, 21.409], [7.304, 2.135, 21.92], [7.949, 1.355, 19.635], [6.772, 3.816, 19.917], [7.692, 5.721, 21.783], [3.537, 7.26, 21.461], [7.89, 4.552, 18.068], [8.719, 7.392, 23.607], [3.425, 9.145, 25.557], [8.719, 0.393, 23.608], [0.617, 2.148, 25.612], [9.087, 0.129, 18.246], [3.853, 5.528, 16.054], [0.909, 1.453, 20.482], [6.191, 0.4, 23.799], [3.466, 3.895, 23.601], [0.938, 3.897, 23.796], [4.719, 7.397, 25.186], [9.838, 7.338, 20.148], [7.307, 9.148, 24.092], [2.054, 2.148, 24.084], [7.522, 9.144, 22.036], [5.865, 2.148, 25.612], [5.48, 7.483, 20.646], [10.488, 1.77, 18.642], [10.412, 2.958, 14.962], [4.718, 0.396, 25.184], [9.971, 3.897, 25.19], [7.813, 7.629, 20.696], [2.576, 0.478, 19.965], [0.94, 7.397, 23.798], [6.192, 7.399, 23.801], [3.058, 3.93, 21.465], [4.719, 3.897, 25.185], [5.866, 5.647, 25.613], [8.265, 9.382, 19.663], [6.663, 1.488, 16.271], [5.657, 6.842, 14.848], [7.306, 2.149, 24.091], [3.424, 2.146, 25.555], [3.426, 5.649, 25.556], [0.619, 5.646, 25.611], [9.971, 7.397, 25.19], [3.754, 5.932, 18.95], [5.602, 5.64, 19.766], [3.468, 7.393, 23.599], [4.597, 5.218, 21.414], [7.517, 10.474, 17.083], [8.716, 3.896, 23.608], [7.306, 5.648, 24.093], [5.865, 9.15, 25.612], [8.5, 0.307, 21.424], [9.849, 7.447, 17.204], [4.344, 0.506, 13.476], [9.29, 4.268, 19.561], [1.315, 3.895, 14.861], [9.506, 6.304, 15.9], [6.942, 1.085, 14.331], [0.351, 8.846, 14.447], [1.79, 3.461, 19.904], [7.776, 2.85, 17.107], [0.996, 5.782, 18.674], [1.458, 0.921, 14.011], [5.629, 0.262, 20.688], [7.369, 6.395, 19.094], [5.853, 3.81, 15.056], [3.302, 0.946, 14.964], [5.636, 1.803, 18.325], [2.605, 5.927, 17.5], [4.575, 2.548, 20.864], [9.976, 0.328, 16.181], [2.034, 7.612, 17.322], [9.15, 0.355, 13.247], [9.92, 2.461, 21.501], [1.728, 4.154, 16.842], [7.564, 5.734, 16.269], [5.699, 5.285, 15.903], [8.737, 7.164, 14.388], [10.48, 0.004, 14.515], [1.665, 3.899, 12.989], [3.986, 4.796, 10.27], [0.65, 7.731, 18.997], [6.123, 1.886, 19.977], [5.011, 5.865, 12.541]]}, "structure_after_r2SCAN": {"cell_angstrom": [10.5, 10.5, 31.0], "elements": "O O O Si O O Si O O Si Si Si O O Si Si O Si O Si O Si Si Si O O Si O Si O O O Si Si O O Si O O Si O O Si O O O O O O O O O O Si O Si Si O O Si O O O O O O O O Si O O O O Hf Hf O O O O O O O O Hf Hf O O Hf O O O Hf O O O O Hf Hf O O O O Hf O Hf O O O Hf O Hf Hf O O O O O Hf Hf Hf O O O Hf Hf O O Hf O Hf O O O Hf O Hf O O O O Hf O Hf O O O W Nb O O O O O O O O O W O Nb O O O O O O O W O W O O W W O", "tags": "0110111100111100010000100000110111010111101111010000110011100111100010102121122122212112121111111122221112222122121112211221221112222211211222111111111111111111111111111111111", "positions_angstrom": [[9.99, 1.163, 5.584], [7.111, 0.792, 11.542], [2.602, 10.259, 11.903], [6.334, 0.602, 7.374], [10.277, 7.967, 9.472], [7.643, 5.355, 12.804], [8.395, 4.15, 12.049], [0.407, 9.275, 11.462], [8.33, 4.993, 8.076], [7.31, 4.896, 9.341], [0.032, 1.757, 9.508], [4.163, 8.617, 9.939], [8.354, 9.309, 10.512], [1.481, 5.203, 10.683], [10.016, 8.405, 7.965], [2.273, 7.023, 7.194], [2.165, 5.665, 6.296], [8.107, 6.91, 12.932], [5.89, 4.426, 8.66], [10.462, 2.546, 6.373], [2.137, 4.033, 8.365], [7.879, 7.685, 6.151], [4.984, 5.914, 10.912], [8.198, 4.75, 6.46], [9.816, 9.944, 7.464], [5.176, 10.099, 6.822], [4.969, 8.501, 7.044], [7.59, 0.715, 6.355], [7.784, 1.224, 12.988], [6.507, 6.036, 10.269], [8.616, 7.689, 7.588], [0.688, 5.62, 15.028], [0.821, 4.072, 11.615], [9.655, 8.456, 10.871], [2.608, 6.528, 8.719], [8.013, 3.989, 10.467], [9.007, 10.452, 6.139], [9.688, 4.719, 17.052], [4.712, 1.217, 16.044], [7.804, 0.27, 10.154], [2.696, 10.075, 15.846], [3.49, 7.952, 6.599], [5.364, 7.254, 13.328], [9.205, 7.249, 11.803], [9.032, 1.284, 9.862], [4.265, 8.439, 13.213], [8.546, 9.016, 5.387], [9.926, 4.6, 12.17], [6.987, 0.029, 8.739], [0.841, 7.789, 7.243], [8.214, 6.169, 5.617], [1.482, 3.083, 6.012], [4.134, 7.266, 10.767], [4.079, 9.826, 12.381], [6.249, 7.796, 6.306], [5.566, 3.624, 7.261], [2.578, 5.124, 9.512], [6.776, 7.822, 12.743], [1.098, 0.557, 9.673], [2.477, 4.132, 6.78], [10.492, 2.224, 7.956], [8.174, 2.778, 12.803], [4.871, 9.703, 10.95], [2.636, 9.08, 9.64], [2.816, 2.73, 15.104], [5.664, 2.043, 7.574], [4.088, 3.887, 6.633], [4.992, 8.235, 8.633], [1.661, 9.913, 10.651], [6.736, 4.058, 6.213], [0.537, 2.812, 10.637], [9.41, 3.754, 6.03], [3.462, 0.386, 23.614], [3.739, 0.446, 21.482], [2.05, 5.642, 24.099], [2.296, 2.019, 22.031], [2.085, 7.82, 20.065], [8.671, 2.144, 25.578], [8.673, 9.14, 25.58], [2.202, 5.707, 21.956], [0.935, 0.393, 23.814], [6.186, 3.894, 23.814], [0.613, 9.143, 25.626], [0.443, 3.748, 18.474], [9.967, 0.392, 25.206], [0.269, 9.399, 18.518], [3.068, 9.13, 21.978], [2.051, 9.142, 24.099], [5.77, 4.828, 17.725], [8.672, 5.644, 25.581], [10.368, 10.364, 21.052], [8.453, 3.788, 21.426], [7.274, 2.136, 21.922], [7.941, 1.341, 19.649], [6.792, 3.814, 19.923], [7.688, 5.711, 21.783], [3.546, 7.252, 21.486], [7.914, 4.557, 18.093], [8.714, 7.387, 23.621], [3.421, 9.14, 25.572], [8.715, 0.388, 23.623], [0.612, 2.143, 25.627], [9.095, 0.12, 18.264], [3.86, 5.5, 16.054], [0.923, 1.429, 20.496], [6.187, 0.395, 23.813], [3.461, 3.89, 23.616], [0.933, 3.892, 23.811], [4.714, 7.392, 25.201], [9.855, 7.337, 20.144], [7.302, 9.143, 24.106], [2.049, 2.143, 24.098], [7.541, 9.154, 22.046], [5.86, 2.143, 25.627], [5.498, 7.476, 20.671], [10.49, 1.756, 18.659], [10.456, 2.915, 14.976], [4.714, 0.391, 25.199], [9.967, 3.892, 25.205], [7.82, 7.637, 20.718], [2.594, 0.472, 19.972], [0.936, 7.392, 23.813], [6.188, 7.394, 23.816], [3.06, 3.924, 21.489], [4.714, 3.892, 25.2], [5.861, 5.642, 25.628], [8.287, 9.377, 19.666], [6.694, 1.494, 16.289], [5.663, 6.832, 14.856], [7.301, 2.144, 24.106], [3.419, 2.14, 25.569], [3.421, 5.644, 25.57], [0.614, 5.641, 25.625], [9.966, 7.392, 25.205], [3.773, 5.922, 18.96], [5.623, 5.64, 19.794], [3.463, 7.388, 23.614], [4.595, 5.213, 21.422], [7.537, 10.474, 17.082], [8.712, 3.891, 23.623], [7.302, 5.643, 24.108], [5.861, 9.145, 25.627], [8.539, 0.319, 21.449], [9.875, 7.436, 17.196], [4.353, 0.5, 13.466], [9.311, 4.246, 19.578], [1.348, 3.869, 14.88], [9.518, 6.286, 15.909], [6.96, 1.076, 14.334], [0.337, 8.804, 14.44], [1.781, 3.454, 19.925], [7.808, 2.853, 17.115], [1.014, 5.774, 18.673], [1.486, 0.862, 14.021], [5.611, 0.244, 20.652], [7.387, 6.389, 19.108], [5.866, 3.786, 15.084], [3.33, 0.9, 14.987], [5.644, 1.837, 18.326], [2.627, 5.915, 17.512], [4.583, 2.554, 20.872], [9.993, 0.308, 16.17], [2.076, 7.603, 17.34], [9.175, 0.357, 13.223], [9.879, 2.391, 21.516], [1.738, 4.126, 16.847], [7.582, 5.718, 16.266], [5.715, 5.271, 15.923], [8.757, 7.14, 14.378], [10.491, -0.032, 14.51], [1.686, 3.87, 12.994], [3.99, 4.796, 10.261], [0.671, 7.726, 19.002], [6.121, 1.877, 19.992], [5.007, 5.86, 12.54]]}, "run_times": ["melt and quench of 2 cells with the learned potential PET-MAD, 64 runs (175 atoms): 2,221 to 6,387 s each on 4 vCPUs (AMD EPYC, Intel Xeon).", "r²SCAN relaxation, 128 runs (175 atoms): 112 to 1,471 s each on 16 vCPUs (AMD EPYC, Intel Xeon).", "HSE06 single point, 4 runs (175 atoms): 628 to 1,194 s each on 16 vCPUs (AMD EPYC, Intel Xeon)."]}